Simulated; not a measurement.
{"formula": "SrMg2WN4", "space_group": "Pmn2_1", "property": "Seebeck coefficient against doping and temperature", "of": {"carriers": "electrons"}, "method": {"name": "Boltzmann equation at a constant relaxation time, on r²SCAN's bands with spin–orbit coupling", "program": "The DFT code and BoltzTraP2 26.3.1", "known_error": "In our only tests with gaps over 1 eV in r²SCAN, on three oxides and TiCoSb, whose gaps reach 2.2 eV, it fell short of all 14 measured coefficients, typically by a third."}, "notes": ["BoltzTraP2 interpolated the bands from 166 k-points that symmetry leaves distinct, and misses further points near the edges by about 2 meV.", "Each mass is that of one parabolic band with as many electrons and the same conductivity or Seebeck coefficient.", "The values without an axis are for grains of all orientations side by side.", "While one sign of carrier conducts, the coefficient depends on how the relaxation time changes with energy, and not on its length. The second set of values has scattering in proportion to the density of states, which in doped crystals missed measurements by more, nearly always falling short, and sometimes had the wrong sign.", "The highest power factor is sought among the dopings of 10¹⁷ to 10²¹ per cm³ that give the coefficient the carriers' own sign, and leave the Fermi level within 0.5 eV of the gap.", "Doping only moves the Fermi level in the static crystal's bands, which is crude at 10²¹ per cm³. Phonon drag and polarons are left out, and whether the crystal can be so doped or so heated isn't calculated.", "The remaining notes are on the crystal's structure and ground state.", "The gap in r²SCAN is typically 20 to 30% too narrow, by our tests."], "structure": {"cell": {"a": 7.481, "b": 5.738, "c": 5.477}, "sites": [["Sr", "2a", 0, 0.1852, 0], ["Mg", "4b", 0.2472, 0.3285, 0.4843], ["W", "2a", 0, 0.804, 0.477], ["N", "2a", 0, 0.1317, 0.5234], ["N", "2a", 0, 0.7573, 0.139], ["N", "4b", 0.2014, 0.6643, 0.6108]], "relaxed_in": "r²SCAN", "starting_structure": "a calculated one from the Alexandria database"}, "values": {"net_doping_per_cm3": [1e+18, 1e+19, 1e+20, 1e+21], "seebeck_coefficient_microvolt_per_K": {"300 K": [-494, -298, -121, -25], "600 K": [-579, -382, -191, -59], "900 K": [-633, -435, -242, -94]}, "seebeck_coefficient_with_scattering_by_density_of_states_microvolt_per_K": {"300 K": [-451, -258, -92, 13], "600 K": [-536, -339, -152, 7], "900 K": [-582, -384, -191, -17]}, "seebeck_coefficient_by_axis_microvolt_per_K": {"a": {"300 K": [-492, -296, -119, -27], "600 K": [-577, -379, -190, -67], "900 K": [-634, -436, -244, -102]}, "b": {"300 K": [-500, -304, -126, -22], "600 K": [-587, -389, -198, -48], "900 K": [-636, -438, -244, -78]}, "c": {"300 K": [-491, -295, -118, -24], "600 K": [-575, -377, -187, -61], "900 K": [-630, -432, -239, -98]}}, "conductivity_over_relaxation_time_1e18_per_ohm_m_s": {"300 K": [0.029, 0.29, 3.0, 25], "600 K": [0.029, 0.29, 2.9, 23], "900 K": [0.027, 0.27, 2.7, 19]}, "conductivity_over_relaxation_time_by_axis_1e18_per_ohm_m_s": {"a": {"300 K": [0.034, 0.34, 3.4, 28], "600 K": [0.034, 0.34, 3.3, 26], "900 K": [0.031, 0.31, 3.0, 22]}, "b": {"300 K": [0.024, 0.24, 2.5, 25], "600 K": [0.025, 0.25, 2.6, 21], "900 K": [0.024, 0.24, 2.4, 17]}, "c": {"300 K": [0.03, 0.3, 3.0, 23], "600 K": [0.029, 0.29, 2.9, 21], "900 K": [0.027, 0.27, 2.6, 18]}}, "fermi_level_above_the_conduction_band_bottom_eV": {"300 K": [-0.08, -0.02, 0.07, 0.36], "600 K": [-0.22, -0.1, 0.04, 0.32], "900 K": [-0.38, -0.2, -0.01, 0.27]}, "conductivity_mass_in_electron_masses": {"300 K": [0.97, 0.96, 0.94, 1.1], "600 K": [0.96, 0.96, 0.96, 1.2], "900 K": [1.0, 1.0, 1.1, 1.5]}, "seebeck_mass_in_electron_masses": {"300 K": [1.0, 1.0, 0.98, 0.82], "600 K": [0.97, 0.97, 0.96, 1.0], "900 K": [0.98, 0.98, 0.99, 1.1]}, "highest_power_factor_over_relaxation_time_1e10_W_per_m_K2_s": {"300 K": 4.4, "600 K": 11, "900 K": 19}, "doping_at_that_power_factor_per_cm3": {"300 K": 8e+19, "600 K": 2e+20, "900 K": 3e+20}, "seebeck_coefficient_at_that_power_factor_microvolt_per_K": {"300 K": -136, "600 K": -143, "900 K": -151}, "gap_of_these_bands_eV": 3.27}, "ground_state": {"method": "r²SCAN", "program": "dft", "energy_above_hull_meV_per_atom": 23, "magnetic_order": "none"}, "notes_on_the_results": {"notes": ["The bands have a gap of 3.27 eV, against a gap of 3.27 eV without spin–orbit coupling.", "Within 0.3 eV of their bottom, the conduction bands have minima at Γ (one valley)."]}, "run_times": {"this_property": ["r²SCAN+SOC single point with band energies, 3 runs (16 atoms, 36 k-points): from 10 s (bands at 23 k-points) to 52 s (bands at 144 k-points) on 16 vCPUs (AMD EPYC), summing to 75 s.", "BoltzTraP2, band interpolation and Boltzmann transport (16 atoms, 30 bands, 166 irreducible k-points): 9 s on 4 vCPUs (AMD EPYC).", "BoltzTraP2, band interpolation and search for valleys (16 atoms, 30 bands, 166 irreducible k-points): 2 s on 4 vCPUs (Intel Xeon).", "Together these used 21 vCPU-minutes."]}}